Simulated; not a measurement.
{"material": "A free film of polar orthorhombic (Pca2₁) HfO2 with (011) faces, 7 layers of cations thick, at its crystal's own lattice, bare", "series": ["A free film of polar orthorhombic (Pca2₁) HfO2 with (011) faces, at its crystal's own lattice, bare. What changes is the thickness.", "A free film of HfO2 with faces that come from the fluorite cube's {110}, 7 layers of cations thick, at its crystal's own lattice, bare. What changes is the phase and its face.", "A free film of a compound in the phase polar orthorhombic (Pca2₁) with (011) faces, 7 layers of cations thick, at its crystal's own lattice, bare. What changes is the compound."], "method": "Plane-wave PAW DFT in VASP 6.6.1, with static nuclei and a 600 eV cutoff, on a neutral periodic film of Hf14O28 with 14 Å of vacuum and a dipole correction. It was cut from the crystal's r²SCAN+rVV10 structure (indexed on a cell of 5.225, 5.015 and 5.038 Å at 90.0°, 90.0° and 90.0°), with a face of 5.225 × 7.108 Å at 90.0°. Energies are on a 2×1 k-mesh that is shifted off Γ. Levels are on a 2×2 one with Γ, which can miss a band's edge, and so are HSE06's energies, as differences from r²SCAN+rVV10's. One-shot HSE06 is HSE06's energy and levels on r²SCAN+rVV10's orbitals, without self-consistency. There is no vibrational energy, substrate or electrode. The learned potential PET-MAD, with an electrostatic term of ours, relaxed 474 arrangements of a face on 1 cut between the layers of cations, with the inside held, and then 32 whole films. It also relaxed 5 starts made from the forms that like films take at another thickness or strain, in a smaller cell or in a like compound. With steps from PET-MAD, r²SCAN+rVV10 relaxed 3 structures, and this is the lowest that keeps the phase. The others ended -0.61 and -0.61 eV from it. No larger cell was searched, and no other phase unless this film or a like one fell into it. Every atom was free, with no symmetry. The other functionals' values are single points on that structure and on its crystal's. By our own marks, a film keeps its phase if at most a twentieth of its middle layers' bonds break, as few are new, and as vectors they lie within 0.35 Å of the crystal's on average. A bond that moves by over 1.2 Å counts as broken.", "known_errors": ["r²SCAN+rVV10's bare surface energies, as means over Wulff shapes, against 17 measured on oxides, nearly all by calorimetry on powders: 28% off on average (our mark is 25%), and 7 are too large in size; the changes between them are 79% off (mark 50%), and 37 of 49 go the right way. This missed our marks. The measurements disagree too: monoclinic ZrO2 has 3.45 J/m² by its heat of solution (Radha et al., 2009), and 1.93 by that of adsorbing water (Drazin and Castro, 2015).", "r²SCAN+rVV10's shifts of the outer atoms, against 18 from diffraction on TiO2, Al2O3, MgO and ZnO: 64% off on average (our mark is 40%), and 12 are too large in size; 16 of 18 have the right sign. This missed our marks.", "The crystals' ionisation energies in HSE06, one-shot or self-consistent, against 9 from photoemission on oxides and GaN: 7% off on average (our mark is 10%), and 3 are too large in size; the changes between them are 71% off (mark 50%), and 24 of 27 go the right way. This missed our marks.", "A search with twice the effort, from another seed, found a lower form, by over 0.02 J/m², in 0 of 40 bare films that keep their phase. The largest gain was 0.00 J/m², or 0% of their mean surface energy.", "The records give the forms so found, but a film with no such start may have missed as much.", "In PBEsol, Quantum ESPRESSO's energies for each area differ from VASP's by 1.1% on average, in 82 of our bare films.", "On average over the 348 of our bare HfO2 films that had both, one-shot HSE06 differs from self-consistent HSE06 by 0.3% in the energy for each area, +0.05 eV (+0.6%) in the ionisation energy and +0.13 eV (+2.5%) in the gap.", "Another code, our DFT code, with its own PAW files, puts the polar, antipolar and tetragonal crystals' r²SCAN+rVV10 energies over the monoclinic's within 2.1 meV per cation of VASP's, and within 3.5%."], "doubts": ["Some of these results are doubtful; see the notes after them."], "thickness_at_the_crystal's_density_nm": 1.24, "r²SCAN+rVV10_phase": "Of the 67 bonds that its middle has as cut, it has broken 0, and it has made 1 new. As vectors they lie 0.18 Å from the crystal's. The coordination there is 6.4. So it keeps its phase. It is only metastable, as another film that was found lies 0.61 eV a cell (44 meV per cation) lower in r²SCAN+rVV10, at the same lattice. Of the 67 bonds that that one's middle has as cut, it has broken 6, and it has made 8 new. As vectors they lie 0.57 Å from the crystal's. The coordination there is 6.3. So it has left its phase, as it was cut. Of the compound's crystals that we calculated, each turned and strained to fit, the nearest to its middle is tetragonal (P4₂/nmc), with the atoms a root-mean-square 0.31 Å off, and the next is cubic P-43m (the rhombohedral R3m phase before any strain), at 0.37 Å. That is no close fit.", "energies": {"about": "The film's energy over that of its crystal, for the area of its two faces, so it's their mean.", "excess_energy_J_per_m2": {"r²SCAN+rVV10": 2.172, "r²SCAN": 1.91, "PBEsol": 1.784, "LDA": 2.013, "one-shot HSE06": 1.756, "HSE06": 1.749, "spread_as_percent_of_the_main_value": 19}, "the_compound's_usual_phase": "monoclinic (P2₁/c)", "the_film's_energy_over_that_phase's_crystal_meV_per_cation": {"r²SCAN+rVV10": 764.1, "r²SCAN": 694.1, "PBEsol": 650.8, "LDA": 715.2, "one-shot HSE06": 653.5, "HSE06": 651.6}, "its_own_crystal's_part_of_that_meV_per_cation": {"r²SCAN+rVV10": 44.8, "r²SCAN": 61.7, "PBEsol": 60.0, "LDA": 48.6, "one-shot HSE06": 71.9, "HSE06": 72.4}}, "r²SCAN+rVV10_stress": {"about": "The film's stress beyond its crystal's, as the mean of its two faces. It's positive where a face would shrink, and x is along the cell's first axis.", "excess_stress_N_per_m": {"xx": -1.37, "yy": 3.01, "xy": -1.48}}, "r²SCAN+rVV10_polarisation": {"the_crystal's_bound_charge_by_formal_charges": "0.91 e on each face of the cell (39 μC/cm²), positive on the bottom", "cations'_mean_shift_against_the_anions_along_x_y_and_the_normal_A": {"in_the_crystal": [0.0, 0.204, -0.203], "in_the_film's_middle": [0.01, 0.211, -0.062]}, "about_that_shift": "The film's is the crystal's, plus the mean change in each middle cation's offset from the centre of the 8 anions that are its nearest in the unstrained crystal. ", "that_shift_in_the_middle_along_the_crystal's_as_percent_of_it": 67}, "levels_eV": {"the_top's_vacuum_over_the_bottom's": {"r²SCAN+rVV10": 2.06, "r²SCAN": 2.07, "PBEsol": 1.88, "LDA": 1.86, "HSE06": 2.2}, "about_the_edges": "Against the vacuum beside each face. The film's own edges are its last filled and first empty levels, wherever in the film they lie. The crystal's edges are those of the bulk, placed by the mean potential at the middle layers' cations, so they leave out surface states and confinement.", "the_film's_own_edges": {"r²SCAN+rVV10": {"top": {"ionisation_energy": 6.3, "electron_affinity": 3.8}, "bottom": {"ionisation_energy": 4.23, "electron_affinity": 1.73}, "gap": 2.5}, "one-shot HSE06": {"top": {"ionisation_energy": 7.05, "electron_affinity": 3.53}, "bottom": {"ionisation_energy": 4.98, "electron_affinity": 1.46}, "gap": 3.52}, "HSE06": {"top": {"ionisation_energy": 6.99, "electron_affinity": 3.72}, "bottom": {"ionisation_energy": 4.79, "electron_affinity": 1.52}, "gap": 3.27}}, "the_crystal's_edges": {"r²SCAN+rVV10": {"top": {"ionisation_energy": 7.46, "electron_affinity": 2.45}, "bottom": {"ionisation_energy": 5.39, "electron_affinity": 0.38}, "gap": 5.01}, "one-shot HSE06": {"top": {"ionisation_energy": 8.21, "electron_affinity": 1.94}, "bottom": {"ionisation_energy": 6.15, "electron_affinity": -0.12}, "gap": 6.27}, "HSE06": {"top": {"ionisation_energy": 8.23, "electron_affinity": 2.05}, "bottom": {"ionisation_energy": 6.03, "electron_affinity": -0.14}, "gap": 6.18}}}, "r²SCAN+rVV10_structure": {"about": "Coordinations are Hoppe's effective ones, with their weighted bond lengths. An anion's charge is Bader's, with its hydrogens'. A face's anions are those down to 1.2 Å under its outer layer of cations.", "space_group_within_0.05_A": "P1", "its_cut_leaves_two_like_faces": false, "the_crystal": {"coordination": 6.8, "bond_A": 2.131, "bader_charge_e": 2.66, "anions": ["4 O on 3 cations at 2.10 Å, -1.32 e", "4 O on 4 cations at 2.17 Å, -1.34 e"]}, "layers_of_cations_from_the_top": {"coordination": [5.3, 6.3, 6.6, 6.4, 6.3, 6.7, 5.3], "bond_A": [2.078, 2.124, 2.118, 2.116, 2.107, 2.136, 2.068], "bader_charge_e": [2.61, 2.65, 2.66, 2.66, 2.65, 2.66, 2.58]}, "spacings_between_them_A": [1.499, 1.935, 1.743, 1.754, 2.017, 1.347], "their_changes_from_the_crystal's_percent": [-15.6, 8.9, -1.9, -1.3, 13.5, -24.2], "each_face's_anions_and_any_foreign_ones_inside": {"top": ["2 O on 2 cations at 2.00 Å, -1.25 e", "3 O on 3 cations at 2.11 Å, -1.31 e"], "bottom": ["1 O on 2 cations at 2.00 Å, -1.29 e", "3 O on 3 cations at 2.13 Å, -1.32 e"]}, "cell_A": [[5.225, 0.0, 0.0], [0.0, 7.108, 0.0], [0.0, 0.0, 25.5]], "fractional_positions": {"O": "0.0880 0.2349 0.7253; 0.2241 0.7534 0.7065; 0.6275 0.1203 0.7003; 0.7555 0.7060 0.6974; 0.3582 0.4681 0.6514; 0.2538 0.0070 0.6344; 0.8614 0.3987 0.6335; 0.7684 0.9573 0.6218; 0.1453 0.7189 0.5813; 0.6344 0.6520 0.5665; 0.2273 0.2546 0.5626; 0.7287 0.2112 0.5541; 0.3542 0.9694 0.5098; 0.8630 0.8980 0.4940; 0.2716 0.5065 0.4928; 0.7694 0.4691 0.4860; 0.1358 0.2232 0.4421; 0.6248 0.1511 0.4231; 0.2221 0.7541 0.4192; 0.7176 0.7136 0.4141; 0.8538 0.3910 0.3626; 0.3179 0.4749 0.3569; 0.2702 0.0121 0.3528; 0.7732 0.9730 0.3436; 0.7059 0.6381 0.2929; 0.1930 0.7445 0.2841; 0.2703 0.2410 0.2775; 0.7875 0.2331 0.2747", "Hf": "0.0409 0.4919 0.6974; 0.9689 0.9839 0.6947; 0.4775 0.7480 0.6427; 0.5341 0.2200 0.6318; 0.0325 0.9954 0.5629; 0.9673 0.4824 0.5599; 0.4698 0.2439 0.4935; 0.5295 0.7290 0.4925; 0.0259 0.5032 0.4274; 0.9608 0.9851 0.4211; 0.4827 0.7456 0.3493; 0.5420 0.2323 0.3409; 0.0173 0.4738 0.2957; 0.0458 0.0118 0.2889"}}, "notes_on_the_results": {"doubts": ["By formal charges, the crystal's polarisation and any moved ions leave over 11 μC/cm² on each face. So its energy and stress include those of the field and the changed polarisation throughout it, and aren't its faces' own.", "Any faces with which it leaves its phase are passed over, so its faces needn't be those that it has at other thicknesses.", "No barrier towards the lower film was calculated, so this one may only rest on a shoulder on the way there."]}, "run_times": ["a crystal's r²SCAN+rVV10 relaxation in VASP, with steps from PET-MAD, 6 runs (12 atoms): 264 to 519 s each on 8 vCPUs (AMD EPYC).", "a search of the faces with the learned potential PET-MAD, 2 runs (42 atoms): 159 to 474 s each on 16 vCPUs (AMD EPYC, Intel Xeon).", "a film's r²SCAN+rVV10 relaxation in VASP, with steps from PET-MAD, 3 runs (42 atoms): 264 to 1,007 s each on 16 vCPUs (AMD EPYC).", "relaxations with the learned potential PET-MAD (42 atoms): 41 s on 8 vCPUs (AMD EPYC).", "a film's single points in VASP, in r²SCAN+rVV10, r²SCAN, PBEsol and the LDA, with Bader's charges by critic2 (42 atoms): 485 s on 16 vCPUs (AMD EPYC).", "a film's one-shot HSE06 single point in VASP, after one in r²SCAN+rVV10 (42 atoms): 493 s on 16 vCPUs (AMD EPYC).", "a film's HSE06 single point in VASP, after one in r²SCAN+rVV10 (42 atoms): 3,450 s on 32 vCPUs (AMD EPYC).", "a crystal's single points in VASP, in r²SCAN+rVV10, r²SCAN, PBEsol and the LDA, with Bader's charges by critic2, 2 runs (12 atoms): 138 to 257 s each on 8 vCPUs (AMD EPYC, Intel Xeon).", "a crystal's one-shot HSE06 single point in VASP, after one in r²SCAN+rVV10, 3 runs (12 atoms): 124 to 135 s each on 8 vCPUs (AMD EPYC, Intel Xeon).", "a crystal's HSE06 single point in VASP, after one in r²SCAN+rVV10, 3 runs (12 atoms): 583 to 711 s each on 32 vCPUs (AMD EPYC).", "a crystal's r²SCAN+rVV10 relaxation in VASP, with steps from PET-MAD, 3 runs (12 to 24 atoms): 415 to 482 s each on 16 vCPUs (AMD EPYC).", "a crystal's single points in VASP, in r²SCAN+rVV10, r²SCAN, PBEsol and the LDA, with Bader's charges by critic2 (12 atoms): 176 s on 16 vCPUs (AMD EPYC)."]}